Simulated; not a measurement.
{"formula": "ZnIn2S4", "space_group": "R3m", "property": "Bader charges", "method": {"name": "r²SCAN+rVV10, with Bader's analysis of the density", "program": "our DFT code", "known_error": "In our tests on over 100 crystals, our DFT code's and VASP's mean charges of an element differed by 0.01 e in the median, and by about 0.3 e at most, in perchlorates, where our DFT code's match a calculation with all the electrons."}, "notes": ["Sites are numbered by element in the order of the structure's list, and are given only where an element's atoms differ by 0.05 e or more.", "A Bader charge is not an oxidation state: in a salt it's usually smaller, and in an alloy it also counts how the atoms share the space.", "Our own script averages the atoms' charges, and gives any maximum of the density on a bond between two like atoms of a non-metal or metalloid to those atoms.", "The remaining notes are on the crystal's structure and ground state.", "A real form can lie above another if it is made at high pressure or temperature. DFT can also misrank two forms, as r²SCAN puts rutile above anatase, and hcp Co above bcc."], "caution": "The crystal's structure or ground state is in some doubt; see the notes after the results.", "structure": {"cell": {"a": 3.875, "c": 36.669}, "sites": [["Zn", "3a", 0, 0, 0], ["In", "3a", 0, 0, 0.2292], ["In", "3a", 0, 0, 0.4542], ["S", "3a", 0, 0, 0.092], ["S", "3a", 0, 0, 0.3473], ["S", "3a", 0, 0, 0.5207], ["S", "3a", 0, 0, 0.9299]], "relaxed_in": "r²SCAN+rVV10", "starting_structure": "a measured one from the Crystallography Open Database"}, "values": {"mean_charges_e": {"Zn": 0.96, "In": 1.38, "S": -0.93}, "charges_of_unlike_sites_e": {"In1": 1.45, "In2": 1.31, "S1": -0.83, "S2": -0.97, "S3": -1.0, "S4": -0.92}, "mean_basin_volumes_Å3": {"Zn": 13.4, "In": 16.9, "S": 27.9}}, "ground_state": {"method": "r²SCAN+rVV10", "program": "our DFT code", "energy_above_hull_meV_per_atom": 79, "magnetic_order": "none"}, "notes_on_the_results": {"notes": ["The remaining notes are on the crystal's structure and ground state.", "The crystal lies 79 meV per atom above another structure of this formula, one from the Materials Project in space group Fd-3m.", "At its size, the gap in r²SCAN+rVV10 is typically 20 to 40% too narrow, by our tests, and can be under half the real one."]}, "run_times": {"this_property": ["Our DFT code, r²SCAN+rVV10 single point with Bader charges (7 atoms, 256 k-points): 17 s on 4 vCPUs (AMD EPYC)."]}}